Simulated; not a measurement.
{"formula": "Sc2Ga2Al", "space_group": "P4/mbm", "property": "relaxed structure and formation energy", "method": {"name": "r²SCAN", "program": "dft", "known_error": "On alloys and other crystals with few anions or none in our tests, it missed measured formation enthalpies by 0.05 eV per atom and volumes by 1.5% on average. Its competing phases and elements may have used any of our builds. Put on one zero, their energies agreed within 0.13 meV per atom in nine of ten, but about one magnetic run in fifty ended in another state."}, "notes": ["A learned potential took the relaxation's first steps, and DFT finished it. No distortion of lower symmetry was looked for, except any that an order of spins or orbitals brings, so the crystal may be unstable against one.", "The hull is built from a list of measured and predicted phases of these elements, in the same method. Most of those were relaxed by a learned potential and then loosely by DFT, which in a few left the potential's cell as it was.", "In our tests the cohesive energies of 22 transition metals missed by 0.4 eV per atom on average, and a compound carries its elements' errors in proportion.", "The states at the Fermi level are averaged over about 0.1 eV.", "The formation energy is relative to hcp Sc (ferromagnetic in r²SCAN, unlike the real metal; the moments lower that metal by about 40 meV per Sc atom), α-Ga and fcc Al.", "Our list of phases has no other structure of this formula, so none was compared."], "values": {"formation_energy_eV_per_atom": -0.663, "energy_above_hull_meV_per_atom": 0, "cohesive_energy_eV_per_atom": 4.13, "band_gap_eV": 0.0, "states_at_fermi_level_per_eV_per_atom": 0.54, "unenhanced_sommerfeld_coefficient_mJ_per_K2_per_mol_of_atoms": 1.26, "density_g_per_cm3": 4.57, "volume_Å3_per_atom": 18.61, "magnetic_order": "none", "dimensions_of_bonding": 3, "is_polar": false, "nearest_neighbours_Å": {"Ga–Ga": 2.48, "Ga–Al": 2.63, "Sc–Ga": 2.79}, "neighbours": {"Sc": "6 Ga (2 at 2.79 and 4 at 2.91 Å), 4 Al at 3.23 Å and 5 Sc (1 at 3.25 and 4 at 3.51 Å)", "Ga": "1 Ga at 2.48 Å, 2 Al at 2.63 Å and 6 Sc (2 at 2.79 and 4 at 2.91 Å)", "Al": "4 Ga at 2.63 Å and 8 Sc at 3.23 Å [cuboctahedron]"}, "lowest_mixture_of_other_formulas": [{"formula": "Sc4Ga5Al", "space_group": "P4/m", "share_of_atoms": 0.667, "formation_energy_eV_per_atom": -0.66, "structure_is_by_analogy": true}, {"formula": "ScAl2", "space_group": "Fd-3m", "share_of_atoms": 0.2, "formation_energy_eV_per_atom": -0.53, "structure_is_from": "the Materials Project"}, {"formula": "ScGa", "space_group": "Cmcm", "share_of_atoms": 0.133, "formation_energy_eV_per_atom": -0.683, "structure_is_from": "the Materials Project"}], "energy_above_that_mixture_meV_per_atom": -26}, "structure": {"cell": {"a": 6.703, "c": 4.141}, "sites": [["Sc", "4g", 0.1714, 0.6714, 0], ["Ga", "4h", 0.3691, 0.8691, 0.5], ["Al", "2b", 0, 0, 0.5]], "relaxed_in": "r²SCAN", "before_relaxation": {"source": "a calculated one from the Alexandria database", "space_group": "P4/mbm", "cell": {"a": 6.726, "c": 4.177}, "sites": [["Sc", "4g", 0.1711, 0.6711, 0], ["Ga", "4h", 0.368, 0.868, 0.5], ["Al", "2b", 0, 0, 0.5]]}}, "notes_on_the_results": {"notes": ["The relaxed crystal is itself among the listed phases, one from Alexandria.", "No lower state came from starting with parallel or opposed spins."]}, "run_times": {"relaxation_and_ground_state": ["The learned potential PET-MAD, first guess at the structure, which DFT may not use (10 atoms): 18 s on 4 vCPUs (AMD EPYC).", "r²SCAN single point, 9 runs (10 atoms): from 8 s (180 k-points, light settings) to 29 s (180 k-points, spin-polarised, light settings) on 4 vCPUs (AMD EPYC), summing to 2.2 min.", "r²SCAN single point, 3 runs (20 atoms, 96 k-points, spin-polarised, light settings): 6 to 11 s each on 16 vCPUs (AMD EPYC), summing to 26 s.", "r²SCAN relaxation (10 atoms, 192 k-points, 6 steps): 17 s on 4 vCPUs (AMD EPYC).", "r²SCAN single point with band energies (10 atoms, 250 k-points, bands at 138 k-points): 7 s on 16 vCPUs (AMD EPYC).", "Together these used 20 vCPU-minutes."]}}